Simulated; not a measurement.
{"formula": "Cs2Ag2CdCl6", "space_group": "R-3m", "property": "Bader charges", "method": {"name": "r²SCAN+rVV10, with Bader's analysis of the density", "program": "our DFT code", "known_error": "In our tests on over 100 crystals, our DFT code's and VASP's mean charges of an element differed by 0.01 e in the median, and by about 0.3 e at most, in perchlorates, where our DFT code's match a calculation with all the electrons."}, "notes": ["A Bader charge is not an oxidation state: in a salt it's usually smaller, and in an alloy it also counts how the atoms share the space.", "Our own script averages the atoms' charges, and gives any maximum of the density on a bond between two like atoms of a non-metal or metalloid to those atoms.", "The remaining notes are on the crystal's structure and ground state.", "r²SCAN+rVV10 puts Cu's and Ag's filled d levels too high, so such a compound's gap is typically 1 to 2 eV too narrow, and can close."], "values": {"mean_charges_e": {"Cs": 0.89, "Ag": 0.52, "Cd": 1.22, "Cl": -0.67}, "mean_basin_volumes_Å3": {"Cs": 39.8, "Ag": 22.2, "Cd": 15.6, "Cl": 31.7}}, "structure": {"cell": {"a": 7.761, "c": 19.059}, "sites": [["Cs", "6c", 0, 0, 0.2367], ["Ag", "6c", 0, 0, 0.4255], ["Cd", "3a", 0, 0, 0], ["Cl", "18h", 0.1511, 0.8489, 0.0859]], "relaxed_in": "r²SCAN+rVV10", "starting_structure": "a calculated one from the Alexandria database"}, "ground_state": {"method": "r²SCAN+rVV10", "program": "our DFT code", "energy_above_hull_meV_per_atom": 64, "magnetic_order": "none"}, "run_times": {"this_property": ["Our DFT code, r²SCAN+rVV10 single point with Bader charges (11 atoms, 5×5×5 k-mesh): 31 s on 4 vCPUs (Intel Xeon)."]}}